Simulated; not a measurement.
{"formula": "Mo3Cr5", "space_group": "Cmmm", "property": "relaxed structure and formation energy", "method": {"name": "r²SCAN", "program": "dft", "known_error": "On magnetic metals in our tests, it missed measured formation enthalpies by 0.08 eV per atom and volumes by 2% on average. Its competing phases and elements may have used any of our builds. Put on one zero, their energies agreed within 0.13 meV per atom in nine of ten, but about one magnetic run in fifty ended in another state."}, "notes": ["A learned potential took the relaxation's first steps, and DFT finished it. No distortion of lower symmetry was looked for, except any that an order of spins or orbitals brings, so the crystal may be unstable against one.", "The hull is built from a list of measured and predicted phases of these elements, in the same method. Most of those were relaxed by a learned potential and then loosely by DFT, which in a few left the potential's cell as it was.", "In our tests the cohesive energies of 22 transition metals missed by 0.4 eV per atom on average, and a compound carries its elements' errors in proportion.", "The states at the Fermi level are averaged over about 0.1 eV.", "A label such as Mo1 counts that element's sites, in the structure's order.", "The formation energy is relative to bcc Mo and antiferromagnetic bcc Cr.", "Our list of phases has no other structure of this formula, so none was compared.", "r²SCAN puts the magnetic metals Cr, Fe and Co too low in energy beside many of their compounds, so one that has been made can seem unstable, most of all where that element is among its competing phases. In our tests, the formation energies of CoSb, Co₂P, Zr₂Co, HfCo₂, FeGe, FeSi and Cr₃Si lay about 0.1 to 0.2 eV per atom above measured ones, but those of Pt's alloys with Cr or Fe (CrPt₃, FePt, FePt₃ and Fe₃Pt) lay about as far below.", "r²SCAN can give a metal moments that are too large, or that the real one lacks, and can choose the wrong order.", "r²SCAN's large moments on Cr made several metals' volumes over 5% too large in our tests."], "structure": {"cell": {"a": 6.013, "b": 8.513, "c": 4.253}, "sites": [["Mo", "2a", 0, 0, 0], ["Mo", "4j", 0, 0.2545, 0.5], ["Cr", "2b", 0.5, 0, 0], ["Cr", "4e", 0.25, 0.25, 0], ["Cr", "4h", 0.2496, 0, 0.5]], "relaxed_in": "r²SCAN", "before_relaxation": {"source": "a calculated one from the Alexandria database", "space_group": "Cmmm", "cell": {"a": 5.984, "b": 8.44, "c": 4.226}, "sites": [["Mo", "2a", 0, 0, 0], ["Mo", "4j", 0, 0.2535, 0.5], ["Cr", "2b", 0.5, 0, 0], ["Cr", "4e", 0.25, 0.25, 0], ["Cr", "4h", 0.2534, 0, 0.5]]}}, "values": {"formation_energy_eV_per_atom": 0.152, "energy_above_hull_meV_per_atom": 152, "cohesive_energy_eV_per_atom": 4.14, "band_gap_eV": 0.0, "states_at_fermi_level_per_eV_per_atom": 0.29, "unenhanced_sommerfeld_coefficient_mJ_per_K2_per_mol_of_atoms": 0.68, "density_g_per_cm3": 8.36, "volume_Å3_per_atom": 13.61, "magnetic_order": "ferrimagnetic", "kind_of_order_is_decided_in_this_method": true, "net_moment_μB_per_formula_unit": 0.39, "dimensions_of_bonding": 3, "is_polar": false, "nearest_neighbours_Å": {"Mo–Cr": 2.58, "Cr–Cr": 2.61}, "neighbours": {"Mo1": "10 Cr (4 at 2.60, 4 at 2.61 and 2 at 3.01 Å) and 4 Mo at 3.04 Å", "Mo2": "10 Cr (8 at 2.58 to 2.64 and 2 at 2.98 Å) and 4 Mo (2 at 3.01 and 2 at 3.04 Å)", "Cr1": "8 Cr at 2.61 Å and 6 Mo (4 at 2.98 and 2 at 3.01 Å)", "Cr2": "6 Mo (4 at 2.60 and 2 at 2.61 Å) and 8 Cr (2 at 2.61 and 6 at 3.01 Å)", "Cr3": "6 Mo (2 at 2.58, 2 at 2.60 and 2 at 2.64 Å) and 8 Cr (2 at 2.61, 1 at 3.00 and 5 at 3.01 Å)"}, "lowest_mixture_of_other_formulas": [{"formula": "Cr", "share_of_atoms": 0.625}, {"formula": "Mo", "share_of_atoms": 0.375}], "energy_above_that_mixture_meV_per_atom": 152}, "notes_on_the_results": {"notes": ["Its electrons could fill whole bands, but these overlap the next by at least 1.90 eV."]}, "run_times": {"relaxation_and_ground_state": ["The learned potential PET-OMat, first guess at the structure, which DFT may not use (8 atoms): 9 s on 4 vCPUs (AMD EPYC).", "r²SCAN single point, 11 runs (spin-polarised): from 33 s (8 atoms, 90 k-points) to 2.4 min (16 atoms, 128 k-points, light settings) on 4 vCPUs (AMD EPYC), summing to 16 min.", "r²SCAN single point, 6 runs (16 atoms, spin-polarised, light settings): from 23 s (128 k-points) to 4.7 min (180 k-points) on 16 vCPUs, summing to 17 min.", "r²SCAN relaxation, 5 runs (8 atoms): from 6 s (420 k-points, 5 steps) to 17 s (420 k-points, spin-polarised, 8 steps) on 16 vCPUs (AMD EPYC), summing to 55 s.", "r²SCAN single point, 19 runs: from 6 s (8 atoms, 288 k-points, light settings) to 47 s (16 atoms, 144 k-points, spin-polarised, light settings) on 4 vCPUs (AMD EPYC), summing to 5.5 min.", "r²SCAN single point, 2 runs (8 atoms, 768 k-points, spin-polarised): 8 to 14 s each on 16 vCPUs (AMD EPYC).", "r²SCAN single point with band energies (8 atoms, 768 k-points, bands at 346 k-points, spin-polarised): 14 s on 16 vCPUs (AMD EPYC).", "Together these used 6.3 vCPU-hours."]}}